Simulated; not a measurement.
{"reaction": "Ta(OMe)5 + H2 → TaH(OMe)4 + MeOH", "what": "Exchange of OMe in pentamethoxotantalum with H2, in the gas", "ligands": {"OMe": "methoxo"}, "about": "Each species is calculated as one uncharged molecule in vacuum, in its lowest form found, whatever its form in a real solid, liquid or vapour. Molecules are chosen to fill series, and some have never been made.", "series": ["Exchange of X in TaX5 with H2, in the gas", "Exchange of OMe in Ta(OMe)5 with a co-reactant, in the gas"], "method": {"program": "The DFT code, in Gaussian basis sets, with all electrons and scalar relativity (X2C).", "structures": "Shapes, conformers and spins were searched with the learned potential OrbMol-v2. The lowest few of each spin were then relaxed in PBE0-D3(BJ), which also gave the harmonic vibrations. That used x2c-TZVPPall on C and H, and the energies' basis on other atoms.", "energies": "Single points on those structures, each with a search for lower electronic states, in x2c-TZVPPall (quadruple zeta from K on) with added diffuse functions, and with no counterpoise correction. Open shells are unrestricted, and so is a singlet where that lowers it. Each species has the spin that is lowest in ωB97M-V, which is the main method. ωB97M(2) is a double hybrid.", "CCSD(T)": "On restricted Hartree–Fock orbitals, in x2c-TZVPPall, plus MP2's change on going to x2c-QZVPPall with added diffuse functions. Hf to Hg instead have cc-pwCVTZ-PP and cc-pwCVQZ-PP, with core potentials. The valence is correlated, with any shells just under it, and the rest is frozen. It isn't extrapolated to a complete basis.", "thermal_terms": "An ideal gas at 1 bar, of rigid rotors with PBE0-D3(BJ)'s unscaled harmonic vibrations. The entropy of modes under about 100 cm⁻¹ is damped by Grimme's formula. Only one conformer counts, so entropies and free energies of floppy molecules are rough. All the methods share these terms, and the spin–orbit shift.", "charges_and_bond_orders": "Intrinsic charges and spin populations come from the DFT code's own form of intrinsic atomic orbitals, and bond orders are Wiberg–Mayer indices in similar orbitals.", "spin_orbit_coupling": "Its shift is that of self-consistent two-component PBE0, in a triple-zeta basis with spin–orbit core potentials on heavy atoms. A light degenerate radical has its first-order lowering instead, and a free F, Cl or Br atom has its hydride's shift plus that lowering (an atom's from the DFT code's built-in PBE atom)."}, "check_against_measurements": "This reaction counts as unchecked, as the check had too few cases like it. On 30 measured exchange enthalpies (nearly all the mean, per ligand, of replacing all of a centre's halides, methyls or hydrides with HF or water), ωB97M-V is off by a mean of 5 kJ/mol (11%), and passes the marks that were set beforehand.", "check_of_the_search": "Of 139 random reactions that were searched again, with 2.5 times the effort and other random starts, 0 of 263 species and 2 of 32 saddles came out over 4 kJ/mol lower. The largest fall in a barrier was 41 kJ/mol (13%). The reaction enthalpies moved by a mean of 0.1 kJ/mol (0.04%). That leaves out 1 whose repeat hadn't ended.", "products_less_reactants": {"enthalpy_at_298_K_kJ_per_mol": {"ωB97M-V": 117.1, "PBE0-D3(BJ)": 110.7, "r²SCAN-D4": 126.5, "ωB97M(2)": 120.3, "CCSD(T)": 126.0}, "agreement": "The 5 values agree on its sign. They span 16 kJ/mol, or 13% of ωB97M-V's.", "its_parts_kJ_per_mol": {"ωB97M-V electronic energy": 104.8, "spin–orbit shift": -0.4, "PBE0-D3(BJ) zero-point energy": 18.4, "heating to 298 K": -5.7}, "PBE0-D3(BJ)_entropy_at_298_K_J_per_mol_K": 45, "ωB97M-V_Gibbs_energy_at_1_bar_kJ_per_mol": {"298 K": 104, "500 K": 95, "700 K": 87}, "D3(BJ)_dispersion's_part_of_PBE0's_value_kJ_per_mol": 8.9}, "barrier": {"path": "One step, in the reactant's spin, in which one molecule of the co-reactant binds to the centre, and passes a hydrogen to the leaving ligand's donor atom. No other mechanism was searched, and one may be faster.", "search": "It's the lowest found in 48 tries with the learned potential OrbMol-v2, refined in PBE0-D3(BJ). Only the potential's own saddle, which lies close by, was followed downhill to both sides.", "check_against_measurements": "This kind of step is unchecked, as the check had no such case. A check on 9 measured activation energies (of β-hydride elimination from alkyls of B, Al and Ga, and of the decay of SiH4, Si2H6 and GeH4) missed its marks, as only 5 gave a saddle in PBE0. With ωB97M-V added for such saddles, 9 of the same cases give one, and ωB97M-V is off by a mean of 10 kJ/mol (6.3%), and most on Si2H6, whose saddle lies under its products. Its changes between like molecules are 83% off, and too few are clear for a verdict.", "notes": ["In enthalpy the saddle lies below the separate products, so parting those takes more than this barrier."], "from_the_separate_reactants_to_the_saddle_without_tunnelling": {"enthalpy_at_298_K_kJ_per_mol": {"ωB97M-V": 110.5, "PBE0-D3(BJ)": 99.1, "r²SCAN-D4": 99.9, "ωB97M(2)": 109.4, "CCSD(T)": 112.5}, "agreement": "The 5 values agree on its sign. They span 13 kJ/mol, or 12% of ωB97M-V's.", "its_parts_kJ_per_mol": {"ωB97M-V electronic energy": 106.3, "spin–orbit shift": 0.2, "PBE0-D3(BJ) zero-point energy": 11.7, "heating to 298 K": -7.7}, "PBE0-D3(BJ)_entropy_at_298_K_J_per_mol_K": -125, "ωB97M-V_Gibbs_energy_at_1_bar_kJ_per_mol": {"298 K": 148, "500 K": 174, "700 K": 202}, "D3(BJ)_dispersion's_part_of_PBE0's_value_kJ_per_mol": -7.1}, "saddle_in_PBE0-D3(BJ)": {"imaginary_wavenumber_cm⁻¹": 1078, "breaking": [{"bond": "H–H", "length_Å": 1.027, "order": 0.43}, {"bond": "Ta–O", "length_Å": 2.173, "order": 0.41}], "forming": [{"bond": "O–H", "length_Å": 1.232, "order": 0.37}, {"bond": "Ta–H", "length_Å": 2.037, "order": 0.28}], "moving_hydrogen's_intrinsic_charge_e": 0.24, "centre's_intrinsic_charge_e": 1.75, "atoms_Å": "Ta 0.000 0.000 0.000; C 2.012 -1.583 1.876; O 1.467 -0.849 0.833; H 1.243 -2.170 2.389; H 2.476 -0.912 2.605; H 2.778 -2.266 1.496; C 0.161 -3.084 -0.749; O -0.688 -1.971 -0.602; H 0.547 -3.427 0.217; H 1.014 -2.839 -1.386; H -0.398 -3.904 -1.208; C 0.451 0.793 -2.946; O 0.809 0.399 -1.655; H 0.717 0.011 -3.662; H -0.625 0.983 -3.013; H 0.989 1.706 -3.214; C -3.082 -0.042 -0.569; O -1.779 0.439 -0.505; H -3.487 -0.196 0.437; H -3.113 -0.996 -1.104; H -3.717 0.678 -1.092; C -0.647 2.673 1.398; O 0.127 1.570 1.042; H -0.143 3.593 1.091; H -1.630 2.629 0.916; H -0.784 2.701 2.483; H -1.019 -1.095 1.383; H -0.986 -1.717 0.566"}}, "rates": {"method": "Transition-state theory for this one path, with no tunnelling or recrossing, for a free precursor molecule in 100 Pa of the co-reactant. It's capped where the step or its reverse would outrun the collisions of hard spheres 5 Å across. It's the forward rate alone, in the high-pressure limit, so a small molecule at a reactor's pressure can be far slower, and a surface far faster. The rates aren't checked against measurements, and an error of 10 kJ/mol changes one 8-fold at 300 °C. The methods share their entropies, whose error can be tenfold too, and isn't in the spread.", "200 °C": {"log10_of_the_rate_per_s": {"ωB97M-V": -8.9, "PBE0-D3(BJ)": -7.6, "r²SCAN-D4": -7.7, "ωB97M(2)": -8.7, "CCSD(T)": -9.1}, "spread_across_methods_in_powers_of_ten": 1.5, "in_ωB97M-V": {"set_by": "the saddle", "ΔH_kJ_per_mol": 107, "log10_of_the_prefactor_of_exp(−ΔH/RT)_per_s": 3.0}}, "300 °C": {"log10_of_the_rate_per_s": {"ωB97M-V": -6.7, "PBE0-D3(BJ)": -5.7, "r²SCAN-D4": -5.8, "ωB97M(2)": -6.6, "CCSD(T)": -6.9}, "spread_across_methods_in_powers_of_ten": 1.2, "in_ωB97M-V": {"set_by": "the saddle", "ΔH_kJ_per_mol": 106, "log10_of_the_prefactor_of_exp(−ΔH/RT)_per_s": 3.0}}, "400 °C": {"log10_of_the_rate_per_s": {"ωB97M-V": -5.2, "PBE0-D3(BJ)": -4.4, "r²SCAN-D4": -4.4, "ωB97M(2)": -5.2, "CCSD(T)": -5.4}, "spread_across_methods_in_powers_of_ten": 1.0, "in_ωB97M-V": {"set_by": "the saddle", "ΔH_kJ_per_mol": 106, "log10_of_the_prefactor_of_exp(−ΔH/RT)_per_s": 2.9}}}, "species": [{"species": "Ta(OMe)5", "name": "pentamethoxotantalum", "formula": "C5H15O5Ta", "spin": "singlet", "starts_relaxed": {"by the learned potential": 40, "by DFT, until clearly higher": 1}, "in_PBE0-D3(BJ)": {"bonds_to_the_centre": [{"ligand": "OMe", "count": 3, "distances_Å": {"Ta–O": 1.904}, "bond_order": 0.92, "relaxed_force_constant_N_per_m": 350, "ligand's_intrinsic_charge_e": -0.35}, {"ligand": "OMe", "count": 1, "distances_Å": {"Ta–O": 1.887}, "bond_order": 0.95, "relaxed_force_constant_N_per_m": 383, "ligand's_intrinsic_charge_e": -0.35}, {"ligand": "OMe", "count": 1, "distances_Å": {"Ta–O": 1.918}, "bond_order": 0.88, "relaxed_force_constant_N_per_m": 325, "ligand's_intrinsic_charge_e": -0.38}], "angles_degrees": {"O–Ta–O": [86, 87, 89, 90, 92, 95, 118, 119, 123, 172]}, "centre's_charge_e": {"intrinsic": 1.85, "Bader": 3.02}, "dipole_moment_D": 0.89, "highest_filled_level_eV": -7.66, "orbital_gap_eV": 7.36, "zero_point_energy_kJ_per_mol": 549.5, "entropy_at_298_K_J_per_mol_K": 581, "strongest_harmonic_infrared_bands_[cm⁻¹,km/mol]": [[1147, 680], [1176, 449], [1187, 394], [1192, 278], [3017, 293]], "atoms_Å": "Ta 0.000 0.000 0.000; C 2.326 -1.004 1.881; O 1.570 -0.782 0.740; H 2.139 -2.003 2.288; H 2.079 -0.262 2.649; H 3.392 -0.925 1.646; C -0.458 -3.018 0.269; O -0.843 -1.714 -0.057; H -0.997 -3.358 1.159; H 0.617 -3.080 0.463; H -0.705 -3.690 -0.558; C 0.471 1.318 -2.729; O 0.843 0.638 -1.564; H 0.648 0.682 -3.600; H -0.587 1.595 -2.697; H 1.074 2.224 -2.833; C -3.064 0.411 -0.578; O -1.705 0.696 -0.536; H -3.591 0.889 0.255; H -3.226 -0.671 -0.516; H -3.500 0.779 -1.511; C -0.883 2.140 2.018; O -0.048 1.123 1.544; H -0.302 3.054 2.171; H -1.690 2.352 1.310; H -1.320 1.846 2.976"}}, {"species": "H2", "name": "hydrogen", "formula": "H2", "smiles": "[H][H]", "spin": "singlet"}, {"species": "TaH(OMe)4", "name": "hydridotetramethoxotantalum", "formula": "C4H13O4Ta", "spin": "singlet", "starts_relaxed": {"by the learned potential": 32, "by DFT, until clearly higher": 2}, "in_PBE0-D3(BJ)": {"bonds_to_the_centre": [{"ligand": "H", "count": 1, "distances_Å": {"Ta–H": 1.778}, "bond_order": 0.8, "relaxed_force_constant_N_per_m": 183, "ligand's_intrinsic_charge_e": -0.3}, {"ligand": "OMe", "count": 3, "distances_Å": {"Ta–O": 1.901}, "bond_order": 0.94, "relaxed_force_constant_N_per_m": 371, "ligand's_intrinsic_charge_e": -0.35}, {"ligand": "OMe", "count": 1, "distances_Å": {"Ta–O": 1.879}, "bond_order": 1.0, "relaxed_force_constant_N_per_m": 422, "ligand's_intrinsic_charge_e": -0.3}], "angles_degrees": {"H–Ta–O": [80, 82, 118], "O–Ta–O": [93, 96, 124, 162]}, "centre's_charge_e": {"intrinsic": 1.66, "Bader": 2.83}, "dipole_moment_D": 1.57, "highest_filled_level_eV": -7.36, "orbital_gap_eV": 7.04, "zero_point_energy_kJ_per_mol": 459.1, "entropy_at_298_K_J_per_mol_K": 518, "strongest_harmonic_infrared_bands_[cm⁻¹,km/mol]": [[1146, 339], [1162, 191], [1193, 908], [1808, 273], [3016, 382]], "atoms_Å": "Ta 0.000 0.000 0.000; H -0.918 0.503 -1.438; C 0.225 -2.034 -2.410; O 0.399 -1.453 -1.159; H 1.190 -2.147 -2.914; H -0.226 -3.026 -2.309; H -0.426 -1.416 -3.035; C 3.061 -0.063 -0.144; O 1.815 0.519 0.118; H 3.681 0.644 -0.702; H 2.952 -0.980 -0.732; H 3.570 -0.302 0.793; C -1.467 2.759 0.529; O -0.702 1.609 0.671; H -2.266 2.772 1.277; H -0.843 3.645 0.673; H -1.917 2.803 -0.467; C -0.903 -2.493 1.536; O -0.863 -1.123 1.254; H -0.470 -3.077 0.719; H -1.941 -2.802 1.682; H -0.349 -2.704 2.455"}}, {"species": "MeOH", "name": "methanol", "formula": "CH4O", "smiles": "CO", "spin": "singlet"}], "run_times": ["search over shapes, conformers and spins, with the learned potential OrbMol-v2, 4 runs (2 to 26 atoms): 10 to 516 s each on 4 vCPUs (AMD EPYC).", "PBE0-D3(BJ) relaxations and vibrations, in the DFT code (26 atoms): 207 s on 16 vCPUs (AMD EPYC).", "single points in four functionals, with PBE0's charges and bond orders, in the DFT code, 2 runs (26 to 28 atoms): 88 to 91 s each on 16 vCPUs (AMD EPYC).", "PBE0-D3(BJ) relaxations and vibrations, in the DFT code, 2 runs (2 to 6 atoms): 3 to 16 s each on 4 vCPUs (AMD EPYC).", "single points in four functionals, with PBE0's charges and bond orders, in the DFT code, 2 runs (2 to 6 atoms): 10 to 20 s each on 4 vCPUs (AMD EPYC).", "PBE0-D3(BJ) relaxations and vibrations, in the DFT code (22 atoms): 384 s on 8 vCPUs (AMD EPYC).", "single points in four functionals, with PBE0's charges and bond orders, in the DFT code (22 atoms): 117 s on 8 vCPUs (AMD EPYC).", "PBE0 single points without and with spin–orbit coupling, in the DFT code, 3 runs (22 to 28 atoms): 12 to 18 s each on 8 vCPUs (AMD EPYC).", "CCSD(T) in a triple-zeta basis, and MP2 in a quadruple-zeta one, in the DFT code, 3 runs (22 to 28 atoms): 27 to 60 s each on one H200.", "PBE0 single points without and with spin–orbit coupling, in the DFT code, 2 runs (2 to 6 atoms): 3 to 7 s each on 4 vCPUs (AMD EPYC).", "CCSD(T) in a triple-zeta basis, and MP2 in a quadruple-zeta one, in the DFT code, 2 runs (2 to 6 atoms): 3 to 5 s each on 4 vCPUs (AMD EPYC).", "search for the saddle point, with the learned potential OrbMol-v2 (28 atoms): 1,197 s on 4 vCPUs (AMD EPYC).", "PBE0-D3(BJ) saddle search and vibrations, in the DFT code (28 atoms): 143 s on 16 vCPUs (AMD EPYC)."]}